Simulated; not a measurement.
{"formula": "Al2Te4O11", "space_group": "P2_1/c", "property": "band gap", "method": {"name": "HSE06, without phonons or spin–orbit coupling, but for the values that name the coupling", "program": "dft", "known_error": "In our tests on crystals other than halides to which it gave 4 to 6 eV, HSE06 missed 14 measured band gaps by 0.4 eV on average, nearly always too narrow, and 28 edges of absorption by as much, either way."}, "notes": ["HSE06's band edges were sought on its k-mesh, at points where the ground state's bands lie at or near their edges, and where its own levels pointed to a narrower gap. So a place that symmetry doesn't fix is usually taken from those bands, and is only rough.", "The change that spin–orbit coupling makes to the gap is from HSE06 made self-consistent with it.", "Coordinates of k are in the reciprocal axes of the conventional cell."], "caution": "The crystal's structure or ground state is in some doubt; see the notes after the results.", "structure": {"cell": {"a": 6.89, "b": 7.521, "c": 9.578, "beta": 100.2}, "sites": [["Al", "4e", 0.182, 0.0026, 0.6136], ["Te", "4e", 0.176, 0.6436, 0.4143], ["Te", "4e", 0.3525, 0.1386, 0.3212], ["O", "2a", 0, 0, 0], ["O", "4e", 0.0347, 0.6298, 0.2309], ["O", "4e", 0.0585, 0.6353, 0.9508], ["O", "4e", 0.2894, 0.1222, 0.7816], ["O", "4e", 0.3302, 0.1462, 0.5126], ["O", "4e", 0.3724, 0.6799, 0.1499]], "relaxed_in": "r²SCAN", "starting_structure": "a calculated one from the Materials Project"}, "values": {"band_gap_eV": 4.01, "gap_type": "indirect", "valence_top_at": "zone-boundary point k = (0.5, 0, 0)", "conduction_bottom_at": "near k = (0.24, 0.43, 0.4)", "least_direct_gap_eV": 4.09, "least_direct_gap_at": "near k = (0.5, 0.37, 0)", "band_gap_with_spin_orbit_eV": 3.95, "least_direct_gap_with_spin_orbit_eV": 4.04}, "ground_state": {"method": "r²SCAN", "program": "dft", "energy_above_hull_meV_per_atom": 0, "band_gap_eV": 3.22, "band_gap_with_spin_orbit_eV": 3.16, "magnetic_order": "none"}, "notes_on_the_results": {"notes": ["The remaining notes are on the crystal's structure and ground state.", "Learned potentials relaxed some other structures of this formula and put them higher, and DFT didn't calculate them, so one may still be lower."]}, "run_times": {"this_property": ["HSE06 single point with band energies, 2 runs (34 atoms, 12 k-points): 31 s (bands at 4 k-points) and 39 s (bands at 8 k-points) on 16 vCPUs (AMD EPYC).", "HSE06+SOC single point with band energies (34 atoms, 12 k-points, bands at 4 k-points): 2.8 min on 32 vCPUs (AMD EPYC).", "Together these used 1.8 vCPU-hours."]}}